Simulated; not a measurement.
{"formula": "CsYMnS3", "space_group": "Cmcm", "property": "band gap", "method": {"name": "HSE06, without phonons or spin–orbit coupling", "program": "dft", "known_error": "In our tests on eight chalcogenides of divalent manganese, HSE06 missed the measured gap by 0.3 eV on average, and was about 1 eV too narrow in the one oxide."}, "notes": ["Whether the gap is direct is judged in the zone of the magnetic cell, which is twice as large as the crystal's primitive cell and folds its bands.", "Excitations within a partly filled d shell can absorb light far below this gap.", "The remaining notes are on the crystal's structure and ground state.", "r²SCAN+rVV10 can choose the wrong magnetic order, or give one to a crystal that really has none."], "values": {"band_gap_eV": 3.14, "gap_type": "indirect", "least_direct_gap_eV": 3.18}, "structure": {"cell": {"a": 4.026, "b": 15.242, "c": 10.645}, "sites": [["Cs", "4c", 0, 0.2628, 0.25], ["Y", "4a", 0, 0, 0], ["Mn", "4c", 0, 0.5409, 0.25], ["S", "4c", 0, 0.9518, 0.25], ["S", "8f", 0, 0.3837, 0.5573]], "relaxed_in": "r²SCAN+rVV10", "starting_structure": "a calculated one, made by putting other elements into a structure from the Materials Project or the Crystallography Open Database and relaxing it with the learned potential PET-OMat"}, "ground_state": {"method": "r²SCAN+rVV10", "program": "dft", "energy_above_hull_meV_per_atom": 0, "band_gap_eV": 2.07, "magnetic_order": "antiferromagnetic"}, "run_times": {"this_property": ["HSE06 single point with band energies (24 atoms, 12 k-points, bands at 8 k-points, spin-polarised): 55 s on 32 vCPUs (Intel Xeon)."]}}